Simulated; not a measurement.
{"formula": "SmCo3Ga2", "space_group": "P6/mmm", "property": "phonon spectrum", "method": {"name": "harmonic phonons by finite displacements in r²SCAN", "program": "Our DFT code for the forces and phonopy 4.13 for the interpolation, with our own scripts for the force constants and sums", "known_error": "In our tests on crystals that r²SCAN makes magnetic metals, the highest optical frequency at Γ, without any longitudinal shift, was typically 4% from the measured one and at worst 19% (12 crystals), but it gave a stable ferromagnet (hcp Co) a large imaginary mode in two programs."}, "notes": ["The force constants are from frozen waves at 4 distinct wavevectors, on a superlattice that is at least 8 Å across. One 10.5 Å across wasn't run, since it might have passed our limits on one calculation's memory, time or number of runs.", "The k-mesh stands for a supercell 40 Å across, and not the 48 or more that we aim at in a metal, to keep within our limits on one calculation's memory and time.", "The electrons are smeared by 0.15 eV, which weakens any anomaly that comes from the Fermi surface.", "On a superlattice under 10 Å across the displacements may be off by 5% or more, since it has few of the long waves on which they rest.", "The sums over the modes are given whether or not the crystal survives to each temperature, and leave out anharmonicity, thermal expansion, the electrons' part and the spins' part.", "The sums also lack the part of the 4f electrons that are held in the core.", "The k-points can move a metal's low modes far: in our tests a denser mesh raised one by half in one metal, and made a large imaginary one real in another.", "An instability that the Fermi surface causes between the calculated wavevectors could be missed, as could a weak one to a uniform strain.", "The Debye temperature is that of a Debye spectrum with the same mean frequency, and can lie far from the usual one, which rests on the sound waves.", "The dispersion's lines are in the reciprocal axes of the conventional cell, and run from Γ up to the wave that doubles the primitive cell. A point with * is interpolated, which is least sure for the lowest branches, and can make a real mode imaginary. On a superlattice under 10 Å across, a low mode with * can be off by half or more, as one was in our test of HfVGe.", "Our tests of these vibrations against measurement had no crystal with a partly filled 4f shell in the core.", "The remaining notes are on the crystal's structure and ground state.", "Sm is calculated as trivalent, with its 4f electrons held in the core, so their moment and levels are left out. Its PAW file is pslibrary's, regenerated with an added f projector that was set by agreement with VASP.", "r²SCAN puts the magnetic metals Cr, Fe and Co too low in energy beside many of their compounds, so one that has been made can seem unstable, most of all where that element is among its competing phases.", "r²SCAN can give a metal moments that are too large, or that the real one lacks, and can choose the wrong order."], "values": {"has_imaginary_modes": false, "highest_frequency_cm-1": 286, "optical_frequencies_at_gamma_cm-1": [64, 65, 68, 68, 93, 94, 94, 99, 110, 110, 128, 128, 129, 129, 132, 132, 135, 137, 140, 140, 148, 148, 149, 150, 151, 151, 159, 168, 168, 170, 196, 197, 197, 199, 201, 201, 201, 205, 205, 207, 210, 210, 211, 219, 219, 246, 246, 247, 271, 271, 286], "frequencies_at_zone_boundary_cm-1": {"M": [42, 48, 53, 55, 64, 71, 87, 87, 96, 97, 97, 99, 101, 107, 117, 119, 121, 138, 139, 141, 142, 143, 146, 149, 149, 150, 155, 156, 158, 164, 165, 168, 170, 173, 183, 185, 192, 198, 198, 202, 204, 211, 212, 215, 220, 222, 226, 235, 238, 241, 242, 273, 273, 286], "A": [66, 72, 80, 80, 87, 87, 92, 93, 93, 112, 112, 112, 114, 128, 128, 131, 132, 132, 135, 135, 142, 142, 143, 143, 150, 151, 151, 152, 160, 162, 163, 171, 173, 173, 174, 174, 174, 174, 180, 202, 203, 203, 204, 236, 236, 236, 249, 249, 257, 257, 261, 261, 272, 284], "L": [67, 68, 82, 84, 87, 89, 93, 95, 96, 101, 111, 116, 117, 122, 122, 125, 127, 127, 130, 138, 140, 144, 144, 147, 155, 155, 160, 161, 161, 163, 163, 163, 165, 172, 172, 174, 175, 181, 184, 201, 201, 203, 218, 221, 228, 239, 240, 244, 258, 262, 264, 270, 275, 276]}, "dispersion_cm-1": {"(ζ, 0, 0)": {"ζ = 0": [0, 0, 0, 64, 65, 68, 68, 93, 94, 94, 99, 110, 110, 128, 128, 129, 129, 132, 132, 135, 137, 140, 140, 148, 148, 149, 150, 151, 151, 159, 168, 168, 170, 196, 197, 197, 199, 201, 201, 201, 205, 205, 207, 210, 210, 211, 219, 219, 246, 246, 247, 271, 271, 286], "ζ = 1/4*": [24, 27, 50, 62, 64, 65, 73, 91, 92, 95, 101, 101, 103, 121, 123, 125, 128, 136, 137, 138, 141, 142, 145, 145, 146, 148, 149, 153, 159, 161, 166, 169, 170, 183, 187, 190, 196, 199, 200, 202, 205, 210, 211, 213, 214, 217, 224, 225, 244, 244, 244, 272, 272, 286], "ζ = 1/2": [42, 48, 53, 55, 64, 71, 87, 87, 96, 97, 97, 99, 101, 107, 117, 119, 121, 138, 139, 141, 142, 143, 146, 149, 149, 150, 155, 156, 158, 164, 165, 168, 170, 173, 183, 185, 192, 198, 198, 202, 204, 211, 212, 215, 220, 222, 226, 235, 238, 241, 242, 273, 273, 286]}, "(ζ, ζ, 0)": {"ζ = 0": [0, 0, 0, 64, 65, 68, 68, 93, 94, 94, 99, 110, 110, 128, 128, 129, 129, 132, 132, 135, 137, 140, 140, 148, 148, 149, 150, 151, 151, 159, 168, 168, 170, 196, 197, 197, 199, 201, 201, 201, 205, 205, 207, 210, 210, 211, 219, 219, 246, 246, 247, 271, 271, 286], "ζ = 1/3*": [50, 50, 54, 57, 57, 71, 84, 90, 90, 97, 101, 101, 108, 108, 114, 115, 126, 126, 142, 142, 145, 145, 147, 150, 150, 150, 151, 158, 158, 161, 165, 168, 168, 175, 175, 191, 194, 198, 198, 202, 204, 204, 217, 217, 221, 222, 229, 234, 234, 241, 241, 273, 273, 285], "ζ = 1/2": [42, 48, 53, 55, 64, 71, 87, 87, 96, 97, 97, 99, 101, 107, 117, 119, 121, 138, 139, 141, 142, 143, 146, 149, 149, 150, 155, 156, 158, 164, 165, 168, 170, 173, 183, 185, 192, 198, 198, 202, 204, 211, 212, 215, 220, 222, 226, 235, 238, 241, 242, 273, 273, 286]}, "(0, 0, ζ)": {"ζ = 0": [0, 0, 0, 64, 65, 68, 68, 93, 94, 94, 99, 110, 110, 128, 128, 129, 129, 132, 132, 135, 137, 140, 140, 148, 148, 149, 150, 151, 151, 159, 168, 168, 170, 196, 197, 197, 199, 201, 201, 201, 205, 205, 207, 210, 210, 211, 219, 219, 246, 246, 247, 271, 271, 286], "ζ = 1/4*": [53, 53, 66, 69, 73, 73, 84, 92, 92, 103, 112, 112, 113, 129, 129, 132, 132, 133, 134, 138, 138, 140, 140, 145, 146, 146, 149, 149, 150, 165, 166, 172, 172, 176, 177, 191, 191, 192, 192, 197, 199, 199, 210, 213, 213, 232, 232, 249, 259, 259, 265, 265, 267, 269], "ζ = 1/2": [66, 72, 80, 80, 87, 87, 92, 93, 93, 112, 112, 112, 114, 128, 128, 131, 132, 132, 135, 135, 142, 142, 143, 143, 150, 151, 151, 152, 160, 162, 163, 171, 173, 173, 174, 174, 174, 174, 180, 202, 203, 203, 204, 236, 236, 236, 249, 249, 257, 257, 261, 261, 272, 284]}}, "density_of_states": {"bin_width_cm-1": 20, "percent_of_modes": [0, 1, 2, 7, 8, 8, 11, 16, 11, 9, 8, 4, 6, 6, 1]}, "mean_frequency_cm-1": 160, "mean_frequency_by_element_cm-1": {"Sm": 101, "Co": 177, "Ga": 164}, "debye_temperature_of_the_mean_frequency_K": 307, "widest_gap_cm-1": 0, "zero_point_energy_meV_per_atom": 29.8, "vibrational_free_energy_meV_per_atom": {"50 K": 29, "100 K": 26, "200 K": 6, "298 K": -24, "600 K": -160, "1000 K": -399}, "vibrational_entropy_J_per_K_mol_atoms": {"50 K": 3.2, "100 K": 11.3, "200 K": 24.9, "298 K": 34.0, "600 K": 51.0, "1000 K": 63.6}, "isochoric_heat_capacity_J_per_K_mol_atoms": {"50 K": 7.1, "100 K": 16.3, "200 K": 22.1, "298 K": 23.6, "600 K": 24.6, "1000 K": 24.8}, "isochoric_specific_heat_at_298_K_J_per_g_K": 0.303, "mean_on_site_force_constant_N_per_m": {"Sm": 104, "Co": 118, "Ga": 125}, "rms_displacement_along_one_axis_at_298_K_Å": {"Sm": 0.085, "Co": 0.08, "Ga": 0.082}, "rms_displacement_along_one_axis_at_0_K_Å": {"Sm": 0.036, "Co": 0.043, "Ga": 0.042}, "rms_displacement_by_axis_at_298_K_Å": {"Sm": {"c": 0.099, "perpendicular to c": 0.078}, "Co": {"c": 0.071, "perpendicular to c": 0.084}, "Ga": {"c": 0.075, "perpendicular to c": 0.086}}}, "structure": {"cell": {"a": 8.85, "c": 4.004}, "sites": [["Sm", "1a", 0, 0, 0], ["Sm", "2d", "1/3", "2/3", 0.5], ["Co", "3f", 0.5, 0, 0], ["Co", "6l", 0.184, 0.368, 0], ["Ga", "6k", 0.307, 0, 0.5]], "relaxed_in": "r²SCAN", "starting_structure": "a calculated one from the Materials Project"}, "ground_state": {"method": "r²SCAN", "program": "our DFT code", "energy_above_hull_meV_per_atom": 113, "magnetic_order_without_4f_moments": "antiferromagnetic"}, "notes_on_the_results": {"notes": ["The zone's boundary is listed only where a wave doubles the cell. The softest mode there has 43% of its kinetic energy on Sm, 31% on Ga and 26% on Co, and moves the atoms mostly perpendicular to c. Sm moves furthest.", "The spectrum has no gap wider than 6 cm⁻¹.", "The forces are those of its calculated antiferromagnetic order at 0 K.", "The remaining notes are on the crystal's structure and ground state.", "Another structure of this formula, one built by analogy with a form of CeCo₃Ga₂, in space group P-62m, lies 20 meV per atom below the crystal."]}, "run_times": {"this_property": ["Our DFT code, r²SCAN single point, 32 runs (spin-polarised): from 2.4 min (36 atoms, 180 k-points) to 56 min (72 atoms, 90 k-points) on 16 vCPUs, summing to 13 h.", "phonopy, phonon spectrum and thermal properties from given force constants (18 atoms): 2 s on 4 vCPUs (Intel Xeon).", "phonopy, phonon density of states from given force constants (18 atoms): 1 s on 4 vCPUs (Intel Xeon).", "phonopy, phonon dispersion from given force constants (18 atoms): 1 s on 4 vCPUs (Intel Xeon).", "Together these used 200 vCPU-hours."]}}